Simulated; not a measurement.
{"formula": "Al3BC3", "space_group": "P6_3/mmc", "property": "refractive index and optical absorption", "method": {"name": "r²SCAN by independent particles, moved to HSE06's gap, without excitons, local fields, phonons or spin–orbit coupling", "program": "dft", "known_error": "In our tests on 54 crystals with direct gaps over 1.2 eV, it missed the refractive index measured below the gap by 3% on average, while Abbe numbers were about a quarter too high, and absorption near the edge was often only half the measured."}, "notes": ["Local fields, which are strong in a molecule or a molecular ion, would lower the index most along its bonds, and can halve the birefringence.", "The onsets share the error of HSE06's gap. In our tests on 150 semiconductors to which it gave 1 to 4 eV, HSE06 missed the measured gap by 0.3 eV on average, and was up to about 1 eV too narrow in ionic ones.", "The remaining notes are on the crystal's structure and ground state.", "The gap in r²SCAN is typically 20 to 30% too narrow, by our tests."], "caution": "The crystal's structure or ground state is in some doubt; see the notes after the results.", "structure": {"cell": {"a": 3.411, "c": 15.781}, "sites": [["Al", "2b", 0, 0, 0.25], ["Al", "4f", "1/3", "2/3", 0.1222], ["B", "2a", 0, 0, 0], ["C", "2c", "1/3", "2/3", 0.25], ["C", "4e", 0, 0, 0.091]], "relaxed_in": "r²SCAN", "starting_structure": "a calculated one from the Materials Project"}, "values": {"refractive_index_at_long_wavelengths": 2.43, "electronic_permittivity": 5.91, "refractive_index_at_589_nm": 2.53, "refractive_index_at_589_nm_by_polarisation": {"across c": 2.33, "along c": 2.9}, "birefringence_at_long_wavelengths": 0.481, "birefringence_at_589_nm": 0.569, "abbe_number": 19, "onset_of_direct_absorption_at_1_per_μm_eV": 3.92, "onset_above_band_gap_eV": 1.3, "onset_of_direct_absorption_at_10_per_μm_eV": 4.49, "direct_absorption_at_589_nm_per_μm": 0, "efficiency_of_an_ideal_solar_cell_0.5_μm_thick_by_direct_absorption_percent": 0.5}, "ground_state": {"method": "r²SCAN", "program": "dft", "energy_above_hull_meV_per_atom": 6, "magnetic_order": "none"}, "notes_on_the_results": {"notes": ["Every transition is moved up by 0.53 eV, which makes the least direct gap 3.23 eV, as in HSE06. The band gap in HSE06 is 2.63 eV, and without phonons nothing is absorbed between the two.", "The transition across r²SCAN's least direct gap, at M, is weak: its Kane energy 2|p|²/m is 0.07 eV, as a mean over polarisations (0.10 across c and 0.00 along c). The first transition at that point whose mean Kane energy is 1 eV or more lies 1.24 eV higher.", "Direct absorption that is under 1 per μm, but can still matter in a thick piece, begins at the least direct gap of 3.23 eV.", "Some polarisation reaches 1 per μm at 3.78 eV, and at 4.22 eV all of them do, a spread of 0.44 eV. By axis, it is first reached at 4.22 eV across c and 3.78 eV along c.", "Up to 10 eV, the mean ε₂, smoothed by 0.1 eV, has peaks of 9.8 at 5.0 eV and 11 at 7.7 eV.", "Sunlight (AM1.5G) offers 4.8 mA/cm² above the band gap of 2.63 eV, of which a film 500 nm thick on a mirror, with no reflection at its front, absorbs 0.2 by direct transitions. With only the radiative loss of a perfect absorber with that gap, a film's efficiency would be 0.5%. With so indirect a gap a real film also absorbs with a phonon's help, as silicon does, and could be far more efficient.", "The remaining notes are on the crystal's structure and ground state.", "The crystal lies 6 meV per atom above another structure of this formula, one from the Materials Project in space group P6_3cm."]}, "run_times": {"this_property": ["HSE06 single point with band energies (14 atoms, 98 k-points, bands at 3 k-points): 8 s on 16 vCPUs (AMD EPYC).", "r²SCAN single point with independent-particle optics, 2 runs (14 atoms, 128 k-points): 5 s (1 k-point for the optics, 22 empty bands) and 65 s (38 empty bands, k·p interpolation between the k-points) on 4 vCPUs (AMD EPYC).", "Together these used 6.8 vCPU-minutes."]}}